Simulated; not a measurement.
{"formula": "Li4SmTm3Te8", "space_group": "R-3m", "property": "band gap", "method": {"name": "HSE06, without phonons or spin–orbit coupling, but for the values that name the coupling", "program": "our DFT code", "known_error": "In our tests on six semiconductors with 4f electrons in the core, HSE06's gap was narrower than the measured one, mostly an edge of absorption, by 0.35 eV on average and by up to 0.6."}, "notes": ["Whether the gap is direct is left open, since the calculated cell is nearly 4 copies of a smaller one, whose bands it folds together.", "Real 4f levels can lie within the gap, and absorb light below it.", "The remaining notes are on the crystal's structure and ground state.", "Sm and Tm are calculated as trivalent, with their 4f electrons held in the core, so those moments and levels are left out. Their PAW files are pslibrary's, regenerated with an added f projector that was set by agreement with VASP.", "Sm's empty 4f level may really lie below the conduction band, and narrow the gap. Tm's empty 4f level may really lie below the conduction band, and narrow the gap.", "The ground state's values with spin–orbit coupling are our DFT code's without it, plus the changes that VASP finds in r²SCAN, since our DFT code can't add it with our PAW files that hold 4f electrons in the core."], "caution": "The crystal's structure or ground state is in some doubt; see the notes after the results.", "structure": {"cell": {"a": 8.603, "c": 21.017}, "sites": [["Li", "3a", 0, 0, 0], ["Li", "9e", 0.5, 0, 0], ["Sm", "3b", 0, 0, 0.5], ["Tm", "9d", 0.5, 0, 0.5], ["Te", "6c", 0, 0, 0.2502], ["Te", "18h", 0.1632, 0.8368, 0.0818]], "relaxed_in": "r²SCAN+rVV10", "starting_structure": "a calculated one from the Alexandria database"}, "values": {"band_gap_eV": 1.57, "gap_type": null, "least_direct_gap_eV": null, "band_gap_with_spin_orbit_eV": 1.27}, "ground_state": {"method": "r²SCAN+rVV10", "program": "our DFT code", "energy_above_hull_meV_per_atom": 6, "band_gap_eV": 1.25, "band_gap_with_spin_orbit_eV": 0.95, "magnetic_order_without_4f_moments": "none"}, "notes_on_the_results": {"notes": ["The gap with spin–orbit coupling is HSE06's, less the 0.30 eV that the coupling takes from the gap in VASP's r²SCAN on this structure. That is only an estimate, and may be too wide, since VASP's band edges weren't searched for. The coupling can't be added in our DFT code, since our PAW files with 4f electrons in the core are only scalar-relativistic.", "The remaining notes are on the crystal's structure and ground state.", "The ground state's band edges weren't searched for again with spin–orbit coupling, so its gap with that may be too wide."]}, "run_times": {"this_property": ["Our DFT code, HSE06 single point with band energies (16 atoms, 50 k-points, bands at 1 k-point): 3.8 min on 16 vCPUs (Intel Xeon)."]}}